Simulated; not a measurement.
{"formula": "AcNiReO6", "space_group": "P312", "property": "relaxed structure and formation energy", "method": {"name": "r²SCAN+U (U = 2.4 eV on Ni)", "program": "dft", "known_error": "On oxides and halides with a U in our tests, it missed measured formation enthalpies by 0.03 eV per atom and volumes by 1% on average."}, "notes": ["A learned potential took the relaxation's first steps, and DFT finished it. No distortion of lower symmetry was looked for, except any that an order of spins or orbitals brings, so the crystal may be unstable against one.", "The values with spin–orbit coupling rest on a further run, with no atom moved and the spins started along c. All the others leave it out.", "The hull is built from a list of measured and predicted phases of these elements, in the same method. Most of those were relaxed by a learned potential and then loosely by DFT, which in a few left the potential's cell as it was.", "The energies of the metals with a U, and of O₂, F₂ and Cl₂, each have a shift that is fitted to measured formation enthalpies.", "Our list of phases has no other structure of this formula, so none was compared.", "Actinium has no stable isotope, so this crystal is radioactive.", "In our tests on oxides of divalent Mn or Ni, the gap in r²SCAN with a U was mostly too narrow, by up to 1.8 eV.", "r²SCAN+U can choose the wrong magnetic order, or give one to a crystal that really has none."], "caution": "Some of these results are doubtful; see the notes after them.", "values": {"formation_energy_eV_per_atom": -2.314, "energy_above_hull_meV_per_atom": 40, "band_gap_eV": 1.44, "gap_is_direct": false, "least_direct_gap_eV": 1.45, "density_g_per_cm3": 7.56, "volume_Å3_per_atom": 13.86, "magnetic_order": "ferromagnetic", "kind_of_order_is_decided_in_this_method": false, "net_moment_μB_per_formula_unit": 2.0, "formation_energy_with_spin_orbit_eV_per_atom": -2.305, "band_gap_with_spin_orbit_eV": 1.39, "dimensions_of_bonding": 3, "is_polar": false, "nearest_neighbours_Å": {"Re–O": 1.88, "Ni–O": 2.04, "Ac–O": 2.53}, "neighbours": {"Ni": "6 O at 2.04 Å [NiO₆ octahedron, angles 75 to 97°]", "Ac": "6 O at 2.53 Å [AcO₆ octahedron, angles 86 to 97°]", "Re": "6 O at 1.88 Å [ReO₆ octahedron, angles 83 to 97°]", "O": "1 Re at 1.88 Å, 1 Ni at 2.04 Å (Re–O–Ni 101°) and 1 Ac at 2.53 Å"}, "shortest_distances_of_other_pairs_Å": {"Ni–Re": 3.02}, "lowest_mixture_of_other_formulas": [{"formula": "AcRe3O12", "space_group": "P6_3/m", "share_of_atoms": 0.444, "formation_energy_eV_per_atom": -2.29, "structure_is_by_analogy": true}, {"formula": "Ac3ReO8", "space_group": "P2_1/c", "share_of_atoms": 0.333, "formation_energy_eV_per_atom": -3.187, "structure_is_by_analogy": true}, {"formula": "NiO", "space_group": "Fm-3m", "share_of_atoms": 0.222, "formation_energy_eV_per_atom": -1.234, "structure_is_from": "the Materials Project"}], "energy_above_that_mixture_meV_per_atom": 40}, "structure": {"cell": {"a": 5.235, "c": 5.256}, "sites": [["Ni", "1a", 0, 0, 0], ["Ac", "1d", "1/3", "2/3", 0.5], ["Re", "1e", "2/3", "1/3", 0], ["O", "6l", 0.3575, 0.0588, 0.7951]], "relaxed_in": "r²SCAN+U (U = 2.4 eV on Ni)", "before_relaxation": {"source": "a calculated one from the Alexandria database", "space_group": "P312", "cell": {"a": 5.286, "c": 5.283}, "sites": [["Ni", "1a", 0, 0, 0], ["Ac", "1d", "1/3", "2/3", 0.5], ["Re", "1e", "2/3", "1/3", 0], ["O", "6l", 0.3571, 0.0554, 0.7938]]}}, "notes_on_the_results": {"notes": ["The lowest orders that were compared lie within 1 meV per magnetic atom of each other, so in this method the crystal would order only below about 10 K, if at all, unless other pairs of spins couple more strongly.", "Through its 6 O, Ni shares edges with 3 Re, and corners with 6 Ac. Through its 6 O, Ac shares corners with 6 Ni and 6 Re. Through its 6 O, Re shares edges with 3 Ni, and corners with 6 Ac.", "The formation energy is relative to Ni's fitted energy, fcc Ac, hcp Re and O₂'s fitted energy.", "The magnetic order is undecided, since the lowest states are too close to rank with confidence.", "The gap depends on the order: in r²SCAN+U and on the same k-points, another state, with opposed spins and no net moment, has a gap that is 0.08 eV wider.", "Occupations of the d shells' natural orbitals, out of 1 for each spin, with U = 2.4 eV on Ni: Ni, majority 1.00 × 3, 0.99 × 2 and minority 0.99 × 3, 0.15 × 2.", "The band gap is indirect, from a point near k = (0, 0, 0.08) to Γ. At their nearest, the two edges' k-points lie 0.10 Å⁻¹ apart. Both edges of the gap belong to the majority spin. The least direct gap within one spin lies at Γ. Here k is in the reciprocal axes of the conventional cell."]}, "run_times": {"relaxation_and_ground_state": ["The learned potential PET-OMat, first guess at the structure, which DFT may not use (9 atoms): 8 s on 4 vCPUs (AMD EPYC).", "r²SCAN+U single point, 11 runs: from 25 s (9 atoms, 81 k-points, light settings) to 1.9 min (9 atoms, 7×7×7 k-mesh, spin-polarised) on 4 vCPUs (Intel Xeon), summing to 11 min.", "r²SCAN+U single point, 3 runs (spin-polarised): from 34 s (18 atoms, 192 k-points) to 3.9 min (36 atoms, 96 k-points) on 16 vCPUs (Intel Xeon), summing to 5.1 min.", "r²SCAN+U relaxation (9 atoms, 81 k-points, spin-polarised, 6 steps): 1.8 min on 4 vCPUs (Intel Xeon).", "r²SCAN+U single point with band energies (9 atoms, 384 k-points, bands at 66 k-points, spin-polarised): 30 s on 16 vCPUs (Intel Xeon).", "r²SCAN+U single point with band energies, 2 runs (9 atoms, spin-polarised): 36 s (4×4×4 k-mesh, bands at 14 k-points) and 1.7 min (384 k-points, bands at 9 k-points) on 4 vCPUs (Intel Xeon).", "r²SCAN+U+SOC single point with band energies (9 atoms, 4×4×4 k-mesh, bands at 14 k-points): 3.2 min on 4 vCPUs (Intel Xeon).", "Together these used 2.7 vCPU-hours."]}}